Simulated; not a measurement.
{"property": "core-level binding energies and their shifts (XPS)", "surface": "Mo(110), with half a layer of O in threefold hollows (2×1)", "species": "What this step leaves on the surface.", "step": "Dissociative adsorption, on Mo(110), with half a layer of O in threefold hollows (2×1): H₂ dissociates at a bond to H", "equation": "H₂ → H* + H*", "notation": "A star marks what is bound to the surface.", "molecules": ["H₂, hydrogen"], "structure_from": "r²SCAN+rVV10 in our DFT code relaxed it, after a search with a learned potential. In that functional the step's energy is -0.94 eV, where a negative one is downhill. That doesn't show that the step occurs, and the product may have lower forms.", "series": ["Core levels after a step on several surfaces: H₂ dissociates at a bond to H, changing the surface", "Core levels after a step on Mo(110), with half a layer of O in threefold hollows (2×1): HY dissociates at a bond to H, changing the molecule HY"], "slab": "The slab was cut from the bulk crystal, with 4 atomic layers. The lowest 2 are held at the bulk's places. Here its cell has 64 Mo, 8 O and 2 H in all, on 1.12 nm², which makes 0.89 of the added species per nm². The pattern of O is borrowed from W(110).", "definition": "A binding energy is the energy that takes one electron out of that atom's core shell, with the other electrons relaxed and the nuclei held, as in the main line of an X-ray photoelectron spectrum (XPS). It counts from the Fermi level. For a shift from a gas, the clean face's work function is added. A shift is this line less the other, so that a positive one is a higher binding energy. Its initial-state part is the change in the depth of the shell's Kohn–Sham level without a hole, and its final-state part is the rest, which is negative where the hole is better screened. Satellites, multiplets and vibrations are left out.", "method": "Plane-wave PAW DFT in VASP 6.6.1, in r²SCAN, RPBE and PBEsol, all on that one structure, with a cutoff of 450 eV, real-space projectors, Gaussian smearing of 0.15 eV, a Γ-centred 3×3 mesh, and the Coulomb kernel cut off across the vacuum. The PAW files are Mo_sv, O and H. Each energy is the difference of two self-consistent total energies, with and without the hole (ΔSCF). The hole is spherical and has no spin, and the rest of the core is frozen. The runs have no spin. The electron goes to the Fermi level. Our own classical correction, for a charge and its mirror image with the calculated dipole, takes out the repulsion of the hole's periodic images. Charges are Bader's, from critic2, and count the hole's own. They're only a rough guide to a shift, since a hole makes its atom's basin swell, and the border between two atoms of one element moves easily. So a species' gain of Bader electrons overstates what the hole draws from the slab, most of all where its atom is bonded to the surface. A bond here is a distance within about 0.4 Å of the sum of two covalent radii.", "scale": "The calculation gives only differences, so each functional is made to match one measured line of each element, which no shift depends on: Mo 3d5/2 at 227.9 eV from the Fermi level in molybdenum (as given by the X-Ray Data Booklet).", "known_errors": "Our lab check was on faces of metals, clean and with atoms or small molecules. r²SCAN missed 19 measured shifts of the substrate's own top atoms by 0.07 eV on average, or 20% of their mean size (RPBE by 0.06 eV and PBEsol by 0.06 eV), and by 0.1 at most, and had the right sign in 15 of the 15 of 0.2 eV or more. It missed 34 binding energies by 0.20 eV on average, or 0.05% (RPBE by 0.26 eV and PBEsol by 0.27 eV), and by 0.7 at most. In a change of those from one species or surface to another it missed by 0.29 eV, or 23% of the changes' mean size. That met our own marks. On the molecules by which we chose the PAW files, r²SCAN's shifts differed on average from those of all-electron PySCF, whose whole core relaxes, by 0.17 eV for Mo (3%; 4 molecules; 0.04 eV in the final-state part alone). In tests on Al, Cu or Ru, a line moved by 0.02 eV on average and 0.07 at most with the holes twice as far apart, at the same coverage (6 holes, in PBEsol); by 0.01 eV on average and 0.02 at most with a finer k-mesh (6 holes, in PBEsol); by 0.04 eV on average and 0.14 at most with a cutoff of 600 eV and exact projectors (6 holes, in r²SCAN). At the top of a tall species the holes' distance moved one by 0.11 eV. No thicker slab of a metal was tested. No shift of a surface species from a free molecule was checked against measurements, and such a one also has the error of the face's vacuum level. The lines are for this coverage, and include the field of the species in the other cells. In three PBEsol tests outside metals, a quarter of the coverage moved a line by 0.14 to 0.37 eV, or 14 to 27% of the species' change to the vacuum level. A line also depends on its structure: bonds 0.02 Å shorter moved one molecule's Hf 4f by 0.22 eV.", "substrate": {"about": "Its own lines are of a hole in a supercell of 64 atoms of the bulk crystal, at the slab's calculated lattice. The scales' crystals have lattices of their own, so even a pure metal's line can differ a little from the one that sets its scale.", "binding_energy_eV": {"Mo 3d5/2": {"r²SCAN": 227.9, "RPBE": 227.9, "PBEsol": 227.9}}, "clean_face's_work_function_eV": {"r²SCAN": 5.09, "RPBE": 4.9, "PBEsol": 5.16}, "work_function_with_the_species_in_r²SCAN_eV": 5.2}, "lines": [{"line": "Mo 3d5/2", "atom": "Mo1", "which_is": "surface Mo bonded to 2 H, O and 10 Mo", "atoms_like_it_with_itself": 1, "bond_lengths_ang": {"H": [1.86, 2.06], "O": [2.06], "Mo": "2.65 to 3.22"}, "height_over_the_clean_face's_outermost_heavy_atom_ang": -1.1, "binding_energy_eV": {"r²SCAN": 228.16, "RPBE": 228.11, "PBEsol": 228.09}, "shifts": [{"from": "the substrate's own line", "eV": {"r²SCAN": 0.26, "RPBE": 0.22, "PBEsol": 0.2}, "initial-state_part_in_r²SCAN_eV": 0.36, "final-state_part_in_r²SCAN_eV": -0.1}], "in_r²SCAN": {"bader_charge_without_and_with_the_hole_e": [0.64, 0.17], "correction_for_the_hole's_images_already_included_eV": 0.0}}, {"line": "Mo 3d5/2", "atom": "Mo2", "which_is": "surface Mo bonded to O, H and 10 Mo", "atoms_like_it_with_itself": 2, "bond_lengths_ang": {"O": [2.04], "H": [2.07], "Mo": "2.61 to 3.20"}, "height_over_the_clean_face's_outermost_heavy_atom_ang": -1.2, "binding_energy_eV": {"r²SCAN": 228.08, "RPBE": 228.03, "PBEsol": 228.02}, "shifts": [{"from": "the substrate's own line", "eV": {"r²SCAN": 0.18, "RPBE": 0.13, "PBEsol": 0.12}, "initial-state_part_in_r²SCAN_eV": 0.29, "final-state_part_in_r²SCAN_eV": -0.11}], "in_r²SCAN": {"bader_charge_without_and_with_the_hole_e": [0.47, 0.02], "correction_for_the_hole's_images_already_included_eV": 0.0}}, {"line": "Mo 3d5/2", "atom": "Mo3", "which_is": "surface Mo bonded to 2 O, H and 10 Mo", "atoms_like_it_with_itself": 2, "bond_lengths_ang": {"O": [2.04, 2.06], "H": [2.05], "Mo": "2.65 to 3.18"}, "height_over_the_clean_face's_outermost_heavy_atom_ang": -1.1, "binding_energy_eV": {"r²SCAN": 228.3, "RPBE": 228.25, "PBEsol": 228.24}, "shifts": [{"from": "the substrate's own line", "eV": {"r²SCAN": 0.4, "RPBE": 0.35, "PBEsol": 0.34}, "initial-state_part_in_r²SCAN_eV": 0.52, "final-state_part_in_r²SCAN_eV": -0.12}], "in_r²SCAN": {"bader_charge_without_and_with_the_hole_e": [0.73, 0.27], "correction_for_the_hole's_images_already_included_eV": 0.0}}], "agreement_of_the_functionals": {"shifts_whose_sign_they_agree_on": 3, "shifts_whose_sign_they_disagree_on": 0, "their_mean_span": "0.06 eV, or 22% of the shifts' mean size"}, "clean_face's_top_atoms'_binding_energies_in_r²SCAN_eV": ["Mo bonded to 2 O and 10 Mo, 1.1 Å deep: 228.29", "Mo bonded to O and 10 Mo, 1.2 Å deep: 228.05", "Mo bonded to 14 Mo, 3.4 Å deep: 228.01"], "structure": {"about": "In Å, with z along the outward normal. The atoms with lines are numbered, and the rest of the species and the slab's nearest atoms follow.", "cell_ang": [[10.891, 0.0, 0.0], [-3.63, 10.268, 0.0], [0.0, 0.0, 18.0]], "atoms": ["Mo1 0.00 0.00 0.00", "Mo2 -0.92 2.57 -0.03", "Mo3 -2.65 -0.11 0.01", "H -1.21 0.87 1.11", "O 0.53 3.39 1.15", "O -4.05 0.85 1.14", "O 1.49 0.82 1.16", "O -3.13 -1.75 1.15", "H -0.28 -1.71 1.11", "Mo -3.53 2.47 0.02", "Mo 0.11 3.77 -2.19", "Mo 1.02 1.20 -2.18", "Mo -3.53 -1.37 -2.20", "Mo -1.72 1.21 -2.24", "Mo -1.81 5.12 -0.03", "Mo -0.81 -1.36 -2.23", "Mo -1.71 -2.68 0.03", "Mo 0.93 -2.58 -0.01", "Mo -5.44 0.00 -0.05", "Mo 2.85 -0.12 0.01", "Mo 1.94 2.44 0.02", "Mo -2.63 3.77 -2.24", "Mo -4.53 -2.55 -0.06", "Mo 1.04 5.01 0.02", "Mo -4.43 1.20 -2.19", "O 2.38 -1.75 1.15", "Mo 1.92 -1.37 -2.18"]}, "run_times": ["the ground state of a slab in VASP, in PBEsol and then RPBE and then r²SCAN (74 atoms): 1,542 s on 16 vCPUs (AMD EPYC).", "a core hole of a slab in VASP, in PBEsol and then RPBE and then r²SCAN, 3 runs (74 atoms): 1,693 to 3,055 s each on 16 vCPUs (AMD EPYC, Intel Xeon)."]}